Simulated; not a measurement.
{"formula": "Ge3As4", "space_group": "P-43m", "property": "infrared spectrum", "method": {"name": "r²SCAN, from the harmonic vibrations at Γ and the Born charges", "program": "dft", "known_error": "In our tests of r²SCAN on 200 measured infrared and Raman lines of 41 crystals, half of the frequencies were within 1.6% and nine in ten within 7%, soft ones worst, but no intensity was compared with a measurement."}, "notes": ["By symmetry, the optical modes are A1 + E, seen in Raman spectra alone; 3T2, seen in both Raman and infrared spectra; and 2T1, seen in neither.", "Only a few kinds of bond are examined in naming a mode's motion, so it may also stretch others.", "The lines are at their harmonic, transverse frequencies. Stability away from Γ wasn't calculated. Intensities are areas, averaged over directions and for a mole of the formula as it's written. A relative one has the largest as 100, and is null where symmetry forbids the line. Only the main shares of the kinetic energy are given."], "caution": "The crystal's structure or ground state is in some doubt; see the notes after the results.", "structure": {"cell": {"a": 5.463}, "sites": [["Ge", "3c", 0, 0.5, 0.5], ["As", "4e", 0.2207, 0.2207, 0.2207]], "relaxed_in": "r²SCAN", "starting_structure": "a calculated one from the Materials Project"}, "values": {"infrared_active_lines": 3, "strongest_line_cm-1": 279, "its_intensity_km_per_mol": 481, "total_intensity_km_per_mol": 677, "highest_polar_longitudinal_frequency_cm-1": 285, "lines": [{"frequency_cm-1": 78, "symmetry": "T1", "relative_intensity": null, "raman_active": false, "kinetic_energy": "As 54%, Ge 46%"}, {"frequency_cm-1": 114, "symmetry": "T2", "relative_intensity": 4, "raman_active": true, "kinetic_energy": "As 72%, Ge 28%"}, {"frequency_cm-1": 193, "symmetry": "A1", "relative_intensity": null, "raman_active": true, "kinetic_energy": "As 100%"}, {"frequency_cm-1": 205, "symmetry": "E", "relative_intensity": null, "raman_active": true, "kinetic_energy": "As 100%"}, {"frequency_cm-1": 218, "symmetry": "T2", "relative_intensity": 36, "raman_active": true, "kinetic_energy": "Ge 63%, As 37%", "motion": "stretches Ge–As"}, {"frequency_cm-1": 245, "symmetry": "T1", "relative_intensity": null, "raman_active": false, "kinetic_energy": "Ge 54%, As 46%", "motion": "stretches Ge–As"}, {"frequency_cm-1": 279, "symmetry": "T2", "relative_intensity": 100, "raman_active": true, "kinetic_energy": "Ge 67%, As 33%", "motion": "stretches Ge–As"}]}, "ground_state": {"method": "r²SCAN", "program": "dft", "energy_above_hull_meV_per_atom": 56, "magnetic_order": "none"}, "notes_on_the_results": {"notes": ["The Born charges, as means over directions and each element's atoms, are 1.77 for Ge and −1.33 for As. A line's dipole needn't follow from the mean Born charges, since their principal values run from −1.59 to −0.81 for As. A flat surface's strongest phonon polariton, at which the permittivity is −1, lies at 284 cm⁻¹.", "The remaining notes are on the crystal's structure and ground state.", "In r²SCAN, a gap as narrow as this crystal's is often half the real one, or less."]}, "run_times": {"this_property": ["r²SCAN DFPT Γ-point phonons, permittivity and Born charges with their ground state (7 atoms, 256 k-points, 11×11×11 k-mesh for the density and further k-points of its own for the field's response): 39 s on 16 vCPUs (AMD EPYC)."]}}